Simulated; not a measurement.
{"material": "β-Al₀.₂₅In₀.₂₅Ga₁.₅O₃/β-Al₀.₂₅Ga₁.₇₅O₃ on β-Al₀.₂₅Ga₁.₇₅O₃(001)", "family": "junctions of β-Ga₂O₃'s alloys", "design": {"substrate": "beta-Al0.25Ga1.75O3", "face": "001", "first": "beta-Al0.25In0.25Ga1.5O3", "second": "beta-Al0.25Ga1.75O3"}, "junction": "β-Al₀.₂₅In₀.₂₅Ga₁.₅O₃/β-Al₀.₂₅Ga₁.₇₅O₃ on β-Al₀.₂₅Ga₁.₇₅O₃(001)", "structure": "β-gallia", "substrate": "β-Al₀.₂₅Ga₁.₇₅O₃", "face": "(001)", "method": {"program": "dft", "version": "0.2.0 for most permittivities and relaxations of superlattices", "settings": "PAW at 520 eV. Each layer is relaxed in r²SCAN as a strained bulk crystal. Its band edges are those of a dielectric-dependent hybrid, which is PBE0 with its share of exact exchange set once to the inverse of the layer's electronic permittivity in r²SCAN. r²SCAN adds the shifts from a finer k-mesh and from spin–orbit coupling. The potentials at the atoms of an r²SCAN superlattice line up the two layers, whose middles are held while the interfaces relax, and the barriers are the mean of its two interfaces'."}, "check_against_measurements": {"summary": "The barrier for electrons was compared with 10 measured junctions of β-(Al,Ga)₂O₃ on β-Ga₂O₃ (Bhuiyan et al., 2020, 2021 and 2023; Wakabayashi et al., 2018), each a valence offset from photoemission plus measured gaps, with up to 52% Al, which was rounded to eighths. Its mean error was 0.07 eV in a value and 0.12 eV in a change between two junctions, but nine of the ten come from one laboratory and are uncertain by 0.15 to 0.2 eV, and four are on (100), which isn't offered here since its calculated value depends by up to 0.2 eV on where the alloy's cell is cut. The barrier for holes, on which the type of alignment rests, failed its check, and the face's effect, alloys with In or more Al, other substrates and the gaps are unchecked.", "properties": {"barrier for electrons": {"bar": "met", "least_change_taken_as_resolved": "0.2 eV"}}, "failed": {"barrier for holes": "an error in a change of 0.133 eV, against a bar of 0.06 and 0.125 for predicting no change"}}, "warnings": "An alloy is one small ordered cell, the interfaces are undoped, and the atoms don't vibrate. Whether a layer could be grown, or would relax its strain, separate or take another structure, is untested.", "definitions": "The barrier for electrons is the second layer's conduction edge less the first's, and that for holes is the first's valence edge less the second's. Of the four methods, the last is the result, and the only one that the check against measurements speaks of. The substrate only sets the lattice in the plane. Strain is positive under tension, against a lattice that in an alloy is interpolated linearly between calculated ones.", "barriers_from_the_first_layer_into_the_second_eV": {"r²SCAN": {"electrons": 0.189, "holes": -0.021}, "HSE06": {"electrons": 0.206, "holes": -0.016}, "dielectric-dependent hybrid": {"electrons": 0.216, "holes": -0.001}, "that hybrid with spin–orbit coupling": {"electrons": 0.216, "holes": -0.001}}, "calculated_alignment": "between straddling and staggered, as one barrier is under 0.1 eV", "layers": [{"material": "β-Al₀.₂₅In₀.₂₅Ga₁.₅O₃", "is_an_ordered_model_of_an_alloy": true, "strains_along_the_cell_vectors_in_the_plane_percent": [-1.47, -1.53], "principal_strains_in_the_plane_percent": [-1.53, -1.47], "strain_along_the_growth_percent": 1.16, "mean_bonds_A": {"In–O": 2.13, "Al–O": 1.94, "Ga–O": 1.996, "Ga–O in tetrahedra": 1.841}, "electronic_permittivity_r2scan": 3.7, "share_of_exact_exchange": 0.271, "orbitals_of_the_edges_r2scan": {"valence": {"O 2p": 0.981, "Ga 4p": 0.007, "Ga 3d": 0.005}, "conduction": {"O 2s": 0.306, "O 2p": 0.038, "In 5s": 0.125, "Al 3s": 0.037, "Ga 4s": 0.476, "Ga 4p": 0.017}}, "gap_eV": {"r²SCAN": 3.031, "HSE06": 4.148, "dielectric-dependent hybrid": 5.081, "that hybrid with spin–orbit coupling": 5.082}, "structure_before_relaxing_A": {"symbols": ["O", "O", "O", "O", "O", "O", "O", "O", "O", "O", "O", "O", "In", "Al", "Ga", "Ga", "Ga", "Ga", "Ga", "Ga"], "cell": [[12.198, 0.0, 0.0], [0.0, 3.023, 0.0], [-1.360672, 0.0, 5.731911]], "positions": [[1.862996, 0.0, 0.63051], [7.961996, 1.5115, 0.63051], [5.700515, 0.0, 1.473101], [11.799515, 1.5115, 1.473101], [9.493132, 0.0, 2.504845], [3.394132, 1.5115, 2.504845], [1.344196, 0.0, 3.227066], [7.443196, 1.5115, 3.227066], [5.136813, 0.0, 4.25881], [-0.962187, 1.5115, 4.25881], [8.974332, 0.0, 5.101401], [2.875332, 1.5115, 5.101401], [7.623429, 0.0, 1.79982], [1.524429, 1.5115, 1.79982], [3.213899, 0.0, 3.932091], [9.312899, 1.5115, 3.932091], [10.821242, 0.0, 1.175042], [4.722242, 1.5115, 1.175042], [0.016086, 0.0, 4.55687], [6.115086, 1.5115, 4.55687]]}, "structure_after_relaxing_A": {"symbols": ["O", "O", "O", "O", "O", "O", "O", "O", "O", "O", "O", "O", "In", "Al", "Ga", "Ga", "Ga", "Ga", "Ga", "Ga"], "cell": [[12.198, 0.0, 0.0], [0.0, 3.023, 0.0], [-1.344246, 0.0, 5.746008]], "positions": [[1.870324, 0.0, 0.706304], [8.038221, 1.5115, 0.478925], [5.520774, -0.0, 1.356482], [11.900639, 1.5115, 1.500784], [9.64001, 0.0, 2.609525], [3.301405, 1.5115, 2.467499], [1.31818, -0.0, 3.177423], [7.494805, 1.5115, 3.362689], [5.079585, -0.0, 4.197912], [-0.857182, 1.5115, 4.35026], [9.10754, 0.0, 5.192792], [2.77897, 1.5115, 5.025622], [7.592673, -0.0, 1.826394], [1.500192, 1.5115, 1.834979], [3.178799, -0.0, 3.858184], [9.443622, 1.5115, 4.034524], [10.902875, 0.0, 1.232584], [4.526687, 1.5115, 1.068259], [0.130978, 0.0, 4.64341], [6.06844, 1.5115, 4.53553]]}}, {"material": "β-Al₀.₂₅Ga₁.₇₅O₃", "is_an_ordered_model_of_an_alloy": true, "strains_along_the_cell_vectors_in_the_plane_percent": [0.0, 0.0], "principal_strains_in_the_plane_percent": [0.0, 0.0], "strain_along_the_growth_percent": -0.02, "mean_bonds_A": {"Al–O": 1.944, "Ga–O": 1.994, "Ga–O in tetrahedra": 1.844}, "electronic_permittivity_r2scan": 3.66, "share_of_exact_exchange": 0.273, "orbitals_of_the_edges_r2scan": {"valence": {"O 2p": 0.985, "Ga 4p": 0.006, "Ga 3d": 0.006}, "conduction": {"O 2s": 0.314, "O 2p": 0.026, "Al 3s": 0.04, "Ga 4s": 0.607, "Ga 4p": 0.013}}, "gap_eV": {"r²SCAN": 3.199, "HSE06": 4.338, "dielectric-dependent hybrid": 5.296, "that hybrid with spin–orbit coupling": 5.297}, "structure_before_relaxing_A": {"symbols": ["O", "O", "O", "O", "O", "O", "O", "O", "O", "O", "O", "O", "Al", "Ga", "Ga", "Ga", "Ga", "Ga", "Ga", "Ga"], "cell": [[12.198, 0.0, 0.0], [0.0, 3.023, 0.0], [-1.383838, 0.0, 5.617047]], "positions": [[1.860448, 0.0, 0.617875], [7.959448, 1.5115, 0.617875], [5.694562, 0.0, 1.443581], [11.793562, 1.5115, 1.443581], [9.483009, 0.0, 2.45465], [3.384009, 1.5115, 2.45465], [1.331153, 0.0, 3.162398], [7.430153, 1.5115, 3.162398], [5.1196, 0.0, 4.173466], [-0.9794, 1.5115, 4.173466], [8.953714, 0.0, 4.999172], [2.854714, 1.5115, 4.999172], [7.616155, 0.0, 1.763753], [1.517155, 1.5115, 1.763753], [3.198007, 0.0, 3.853294], [9.297007, 1.5115, 3.853294], [10.816493, 0.0, 1.151495], [4.717493, 1.5115, 1.151495], [-0.002331, 0.0, 4.465552], [6.096669, 1.5115, 4.465552]]}, "structure_after_relaxing_A": {"symbols": ["O", "O", "O", "O", "O", "O", "O", "O", "O", "O", "O", "O", "Al", "Ga", "Ga", "Ga", "Ga", "Ga", "Ga", "Ga"], "cell": [[12.198, 0.0, 0.0], [0.0, 3.023, 0.0], [-1.392654, 0.0, 5.615972]], "positions": [[1.8468, -0.0, 0.60522], [7.918745, 1.5115, 0.66678], [5.764301, 0.0, 1.457642], [11.782381, 1.5115, 1.432715], [9.418602, -0.0, 2.414952], [3.397301, 1.5115, 2.453494], [1.335237, 0.0, 3.164698], [7.413583, 1.5115, 3.123184], [5.131485, 0.0, 4.188862], [-1.013173, 1.5115, 4.158635], [8.913346, -0.0, 4.986986], [2.871451, 1.5115, 5.023259], [7.596848, -0.0, 1.773062], [1.50402, 1.5115, 1.763857], [3.229262, 0.0, 3.862202], [9.281853, 1.5115, 3.82525], [10.782343, -0.0, 1.141464], [4.758623, 1.5115, 1.17413], [-0.010473, -0.0, 4.452689], [6.130927, 1.5115, 4.490641]]}}], "superlattice": {"thicknesses_A": {"β-Al₀.₂₅Ga₁.₇₅O₃": 14.0, "β-Al₀.₂₅In₀.₂₅Ga₁.₅O₃": 14.4}, "atoms_held": [1, 4, 7, 10, 13, 16, 19, 21, 23, 25, 26, 28, 31, 34, 37, 39, 41, 44, 46, 48, 51, 53, 54, 56, 58, 60, 63, 66, 69, 72, 75, 78, 80, 82, 85, 88, 91, 93, 95, 98], "structure_before_relaxing_A": {"symbols": ["O", "O", "O", "O", "O", "O", "O", "O", "O", "O", "O", "O", "O", "O", "O", "O", "O", "O", "O", "O", "O", "O", "O", "O", "O", "O", "O", "O", "O", "O", "Al", "Al", "Al", "Ga", "Ga", "Ga", "Ga", "Ga", "Ga", "Ga", "Ga", "Ga", "Ga", "Ga", "Ga", "Ga", "Ga", "Ga", "Ga", "Ga", "O", "O", "O", "O", "O", "O", "O", "O", "O", "O", "O", "O", "O", "O", "O", "O", "O", "O", "O", "O", "O", "O", "O", "O", "O", "O", "O", "O", "O", "O", "In", "In", "Al", "Al", "Ga", "Ga", "Ga", "Ga", "Ga", "Ga", "Ga", "Ga", "Ga", "Ga", "Ga", "Ga", "Ga", "Ga", "Ga", "Ga"], "cell": [[12.198, 0.0, 0.0], [0.0, 3.023, 0.0], [5.35575, 0.0, 28.40495]], "positions": [[1.8468, 0.0, 0.60522], [12.652146, 0.0, 6.221192], [11.259492, 0.0, 11.837164], [7.918745, 1.5115, 0.66678], [6.526091, 1.5115, 6.282752], [5.133437, 1.5115, 11.898724], [5.764301, 0.0, 1.457642], [4.371647, 0.0, 7.073614], [2.978993, 0.0, 12.689586], [11.782381, 1.5115, 1.432715], [10.389727, 1.5115, 7.048687], [8.997073, 1.5115, 12.664659], [9.418602, 0.0, 2.414952], [8.025948, 0.0, 8.030924], [6.633294, 0.0, 13.646896], [3.397301, 1.5115, 2.453494], [2.004647, 1.5115, 8.069466], [12.809993, 1.5115, 13.685438], [1.335237, 0.0, 3.164698], [12.140583, 0.0, 8.78067], [7.413583, 1.5115, 3.123184], [6.020929, 1.5115, 8.739156], [5.131485, 0.0, 4.188862], [3.738831, 0.0, 9.804834], [11.184827, 1.5115, 4.158635], [9.792173, 1.5115, 9.774607], [8.913346, 0.0, 4.986986], [7.520692, 0.0, 10.602958], [2.871451, 1.5115, 5.023259], [13.676797, 1.5115, 10.639231], [7.596848, 0.0, 1.773062], [6.204194, 0.0, 7.389034], [4.81154, 0.0, 13.005006], [1.50402, 1.5115, 1.763857], [12.309366, 1.5115, 7.379829], [10.916712, 1.5115, 12.995801], [3.229262, 0.0, 3.862202], [1.836608, 0.0, 9.478174], [9.281853, 1.5115, 3.82525], [7.889199, 1.5115, 9.441222], [10.782343, 0.0, 1.141464], [9.389689, 0.0, 6.757436], [7.997035, 0.0, 12.373408], [4.758623, 1.5115, 1.17413], [3.365969, 1.5115, 6.790102], [14.171315, 1.5115, 12.406074], [12.187527, 0.0, 4.452689], [10.794873, 0.0, 10.068661], [6.130927, 1.5115, 4.490641], [4.738273, 1.5115, 10.106613], [9.914566, 0.0, 17.619238], [8.57032, 0.0, 23.365246], [3.884463, 1.5115, 17.391859], [14.738217, 1.5115, 23.137867], [13.565016, 0.0, 18.269416], [12.22077, 0.0, 24.015424], [7.746881, 1.5115, 18.413718], [6.402635, 1.5115, 24.159726], [5.486252, 0.0, 19.522459], [16.340006, 0.0, 25.268467], [11.345647, 1.5115, 19.380433], [10.001401, 1.5115, 25.126441], [10.706668, 0.0, 14.344349], [9.362422, 0.0, 20.090357], [8.018176, 0.0, 25.836365], [4.685293, 1.5115, 14.529615], [15.539047, 1.5115, 20.275623], [14.194801, 1.5115, 26.021631], [14.468073, 0.0, 15.364838], [13.123827, 0.0, 21.110846], [11.779581, 0.0, 26.856854], [8.531306, 1.5115, 15.517186], [7.18706, 1.5115, 21.263194], [5.842814, 1.5115, 27.009202], [6.298028, 0.0, 16.359718], [4.953782, 0.0, 22.105726], [15.807536, 0.0, 27.851734], [12.167458, 1.5115, 16.192548], [10.823212, 1.5115, 21.938556], [9.478966, 1.5115, 27.684564], [15.636915, 0.0, 18.739328], [14.292669, 0.0, 24.485336], [9.544434, 1.5115, 18.747913], [8.200188, 1.5115, 24.493921], [12.567287, 0.0, 15.02511], [11.223041, 0.0, 20.771118], [9.878795, 0.0, 26.517126], [6.63411, 1.5115, 15.20145], [5.289864, 1.5115, 20.947458], [16.143618, 1.5115, 26.693466], [6.749117, 0.0, 18.145518], [5.404871, 0.0, 23.891526], [12.570929, 1.5115, 17.981193], [11.226683, 1.5115, 23.727201], [9.519466, 0.0, 15.810336], [8.17522, 0.0, 21.556344], [6.830974, 0.0, 27.302352], [3.258928, 1.5115, 15.702456], [14.112682, 1.5115, 21.448464], [12.768436, 1.5115, 27.194472]]}, "structure_after_relaxing_A": {"symbols": ["O", "O", "O", "O", "O", "O", "O", "O", "O", "O", "O", "O", "O", "O", "O", "O", "O", "O", "O", "O", "O", "O", "O", "O", "O", "O", "O", "O", "O", "O", "Al", "Al", "Al", "Ga", "Ga", "Ga", "Ga", "Ga", "Ga", "Ga", "Ga", "Ga", "Ga", "Ga", "Ga", "Ga", "Ga", "Ga", "Ga", "Ga", "O", "O", "O", "O", "O", "O", "O", "O", "O", "O", "O", "O", "O", "O", "O", "O", "O", "O", "O", "O", "O", "O", "O", "O", "O", "O", "O", "O", "O", "O", "In", "In", "Al", "Al", "Ga", "Ga", "Ga", "Ga", "Ga", "Ga", "Ga", "Ga", "Ga", "Ga", "Ga", "Ga", "Ga", "Ga", "Ga", "Ga"], "cell": [[12.198, 0.0, 0.0], [0.0, 3.023, 0.0], [5.35575, 0.0, 28.40495]], "positions": [[1.886898, -0.0, 0.603116], [12.652146, 0.0, 6.221192], [11.24857, 0.0, 11.844627], [7.879835, 1.5115, 0.662875], [6.526091, 1.5115, 6.282752], [5.161532, 1.5115, 11.916266], [5.741202, -0.0, 1.410519], [4.371647, 0.0, 7.073614], [3.006226, 0.0, 12.71554], [11.80011, 1.5115, 1.456524], [10.389727, 1.5115, 7.048687], [8.984183, 1.5115, 12.66862], [9.409209, -0.0, 2.405852], [8.025948, 0.0, 8.030924], [6.662245, 0.0, 13.710147], [3.40486, 1.5115, 2.446818], [2.004647, 1.5115, 8.069466], [12.814028, 1.5115, 13.672146], [1.341181, 0.0, 3.166411], [12.140583, 0.0, 8.78067], [7.404297, 1.5115, 3.115074], [6.020929, 1.5115, 8.739156], [5.135921, -0.0, 4.178489], [3.738831, 0.0, 9.804834], [11.181496, 1.5115, 4.158401], [9.792173, 1.5115, 9.774607], [8.913346, 0.0, 4.986986], [7.520816, 0.0, 10.609838], [2.871451, 1.5115, 5.023259], [13.690118, 1.5115, 10.645119], [7.574452, 0.0, 1.775533], [6.204194, 0.0, 7.389034], [4.85414, 0.0, 13.040977], [1.518698, 1.5115, 1.759869], [12.309366, 1.5115, 7.379829], [10.891127, 1.5115, 13.006863], [3.231743, -0.0, 3.860959], [1.836608, 0.0, 9.478174], [9.279822, 1.5115, 3.823367], [7.889199, 1.5115, 9.441222], [10.802795, 0.0, 1.16017], [9.389689, 0.0, 6.757436], [7.987679, 0.0, 12.392367], [4.727419, 1.5115, 1.126468], [3.365969, 1.5115, 6.790102], [14.192276, 1.5115, 12.40994], [12.187527, 0.0, 4.452689], [10.792689, 0.0, 10.076331], [6.130927, 1.5115, 4.490641], [4.744129, 1.5115, 10.121803], [9.891239, -0.0, 17.609411], [8.57032, 0.0, 23.365246], [3.922805, 1.5115, 17.388924], [14.738217, 1.5115, 23.137867], [13.565016, 0.0, 18.269416], [12.213392, -0.0, 24.005933], [7.746881, 1.5115, 18.413718], [6.410219, 1.5115, 24.181347], [5.486252, 0.0, 19.522459], [16.320874, -0.0, 25.243122], [11.345647, 1.5115, 19.380433], [10.017312, 1.5115, 25.145976], [10.732301, 0.0, 14.397983], [9.362422, 0.0, 20.090357], [8.05077, 0.0, 25.854087], [4.671862, 1.5115, 14.386278], [15.539047, 1.5115, 20.275623], [14.174347, 1.5115, 26.034975], [14.506388, 0.0, 15.434729], [13.123827, 0.0, 21.110846], [11.841987, 0.0, 26.880221], [8.481094, 1.5115, 15.470145], [7.18706, 1.5115, 21.263194], [5.793735, 1.5115, 26.978629], [6.269085, -0.0, 16.333583], [4.953782, 0.0, 22.105726], [15.72082, -0.0, 27.793095], [12.178019, 1.5115, 16.206408], [10.823212, 1.5115, 21.938556], [9.603792, 1.5115, 27.747001], [15.636915, 0.0, 18.739328], [14.263747, 0.0, 24.485797], [9.544434, 1.5115, 18.747913], [8.221955, 1.5115, 24.498202], [12.614294, 0.0, 15.06077], [11.223041, 0.0, 20.771118], [9.93071, 0.0, 26.560452], [6.563172, 1.5115, 15.155308], [5.289864, 1.5115, 20.947458], [16.102381, 1.5115, 26.643983], [6.739424, -0.0, 18.127464], [5.404871, 0.0, 23.891526], [12.579564, 1.5115, 17.985547], [11.226683, 1.5115, 23.727201], [9.475063, -0.0, 15.806023], [8.17522, 0.0, 21.556344], [6.790992, -0.0, 27.228526], [3.328478, 1.5115, 15.672738], [14.112682, 1.5115, 21.448464], [12.805078, 1.5115, 27.296431]]}}, "run_times": ["r²SCAN relaxation of a strained layer in the DFT code, 2 runs (20 atoms): 27 to 53 s each on 16 vCPUs (AMD EPYC).", "r²SCAN bands and permittivity of a strained layer in the DFT code, 2 runs (20 atoms): 87 to 95 s each on 16 vCPUs (AMD EPYC).", "r²SCAN, HSE06, dielectric-dependent hybrid and spin–orbit levels of a strained layer in the DFT code, 2 runs (20 atoms): 91 to 97 s each on 16 vCPUs (AMD EPYC).", "r²SCAN relaxation of the superlattice (100 atoms): 106 s on 16 vCPUs (AMD EPYC)."]}